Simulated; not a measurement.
{"formula": "Rb2AgHgF6", "space_group": "Fm-3m", "property": "orbital make-up of the electronic states", "method": {"name": "r²SCAN, with Löwdin's projections of the states", "program": "our DFT code", "known_error": "In our tests on 61 crystals, our DFT code and VASP agreed within 0.05 eV on a centre and 1 point on a share nine times in ten, but another choice of orbitals often changes a share by 10 to 60% of itself, and typically moves a centre by 0.1 eV, or by 0.3 for an early metal's d and 0.7 for a metal's p."}, "notes": ["Our DFT code projects the states on free atoms' orbitals, made orthogonal by Löwdin's method, and our own script averages over energy, so counts and shares are approximate.", "A shell's centre is the mean energy of the middle 80% of its filled states, over all its element's atoms, and its marks are the means around their 10% and 90% points. Its count includes its share of the bonds, so a formally empty shell has one too.", "What a shell has below the lowest energy that is counted, as in the 2s bands of N, O and F, is left out, so its count can be short.", "Energies are from the Fermi level, and states are counted down to −12 eV, or −17 for Rb 4p and Hg 5d. A shell may have gaps between its marks, so its centre is a mean and needn't be a level. Weight in a distant band can pull a mark far out, and the centre too.", "Densities of states are of both spins, and are converged to about 5%, except beside narrow peaks and in dips. Those at the Fermi level are averaged over about 0.1 eV, so beside a steep edge they take in its tail.", "The empty d shell of Rb isn't projected on, though those of Ca, Sr and Ba are. So the other atoms' figures take in part of that weight, and can read up to about a fifth higher than they would beside one of those three.", "The rest of the states lies in shells that aren't named, such as most elements' outer s, or in no orbital, as between the atoms. Most metals' empty p shells aren't projected on, so their neighbours' counts and shares take in part of that weight.", "These states are calculated without spin–orbit coupling, which would split Hg 5d and Rb 4p.", "The remaining notes are on the crystal's structure and ground state.", "Without a U, r²SCAN can turn an insulating oxide or halide with moments into a metal.", "r²SCAN can give a metal moments that are too large, or that the real one lacks, and can choose the wrong order."], "caution": "The crystal's structure or ground state is in some doubt; see the notes after the results.", "values": {"filled_shells": {"Rb 4p": {"electrons_per_atom": 6.0, "centre_eV": -9.57, "lower_mark_eV": -9.7, "upper_mark_eV": -9.5}, "Ag 4d": {"electrons_per_atom": 9.4, "centre_eV": -2.66, "lower_mark_eV": -5.0, "upper_mark_eV": -0.8}, "Hg 5d": {"electrons_per_atom": 9.8, "centre_eV": -5.31, "lower_mark_eV": -6.8, "upper_mark_eV": -2.5}, "F 2p": {"electrons_per_atom": 5.7, "centre_eV": -3.67, "lower_mark_eV": -5.9, "upper_mark_eV": -2.2}}, "states_at_the_fermi_level_per_eV_per_atom": 0.22, "mean_states_per_eV_per_atom_in_ranges_from_the_fermi_level": {"−1.5 to 0 eV": 0.2, "−0.3 to 0 eV": 0.17, "0 to 0.3 eV": 0.33, "0 to 1.5 eV": 0.067}, "shares_at_the_fermi_level_percent": {"Ag 4d": 49, "F 2p": 41, "Hg 5d": 7, "the rest": 3}, "states_at_the_fermi_level_per_eV_per_atom_of_its_element": {"Ag 4d": 1.09, "Hg 5d": 0.16, "F 2p": 0.15}}, "structure": {"cell": {"a": 8.895}, "sites": [["Rb", "8c", 0.25, 0.25, 0.25], ["Ag", "4a", 0, 0, 0], ["Hg", "4b", 0.5, 0.5, 0.5], ["F", "24e", 0.2475, 0, 0]], "relaxed_in": "r²SCAN", "starting_structure": "a calculated one from the Open Quantum Materials Database"}, "ground_state": {"method": "r²SCAN", "program": "our DFT code", "energy_above_hull_meV_per_atom": 24, "magnetic_order": "antiferromagnetic"}, "notes_on_the_results": {"notes": ["Within 1.5 eV of the Fermi level the density of states, per eV and atom and averaged over about 0.1 eV, is highest (0.38) at +0.15 eV. It stays above half of that from −0.08 to +0.28 eV. Within 1.5 eV of the Fermi level it is lowest (0.000) at +1.10 eV.", "The remaining notes are on the crystal's structure and ground state.", "The Ag ions lie on a symmetry axis and, by a rough count from the net moment, may have their d level partly filled. Uniform strains that split it led to no clearly lower state, but no run started from a Jahn–Teller distortion that alternates from ion to ion. So r²SCAN could have missed a gap that needs such a distortion, or an order of the orbitals or charges."]}, "run_times": {"this_property": ["Our DFT code, r²SCAN single point with density of states (20 atoms, 7×7×7 k-mesh, 12×12×12 k-mesh for the density of states, spin-polarised): 86 s on 16 vCPUs (Intel Xeon)."]}}